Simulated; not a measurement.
{"formula": "CsNa2PuF6", "space_group": "R3", "property": "refractive index and optical absorption", "method": {"name": "r²SCAN by independent particles, moved to HSE06's gap, without excitons, local fields, phonons or spin–orbit coupling", "program": "dft", "known_error": "We have no test on magnets, and in our tests on 54 other crystals with direct gaps over 1.2 eV, it missed the refractive index measured below the gap by 3% on average."}, "notes": ["Spin–orbit coupling, which is left out, splits a partly filled f shell, and may change the gap and this spectrum markedly.", "The onsets share the error of HSE06's gap. We have no test on such magnets, and in our tests on four magnetic dioxides of actinides HSE06 missed the measured gap by 0.3 eV on average.", "Coordinates of k are in the reciprocal axes of the conventional cell.", "The remaining notes are on the crystal's structure and ground state.", "A partly filled 5f shell has several states in r²SCAN, and a calculation can end in one that is up to 0.1 eV per atom above the lowest, with another gap and another ranking of the magnetic orders.", "r²SCAN puts the filled 5f levels of plutonium too high and the empty ones too low, so the real gap may be much wider than r²SCAN's, as it was by 1.5 to 2 eV in our tests of three dioxides.", "With spin–orbit coupling a gap in r²SCAN is usually too narrow, so it needn't be nearer the real one than the gap without.", "r²SCAN can choose the wrong magnetic order, or give one to a crystal that really has none."], "caution": "Some of these results are doubtful; see the notes after them.", "values": {"refractive_index_at_long_wavelengths": 1.47, "electronic_permittivity": 2.15, "refractive_index_at_589_nm": 1.48, "refractive_index_at_589_nm_by_polarisation": {"across c": 1.48, "along c": 1.47}, "birefringence_at_long_wavelengths": 0.01, "birefringence_at_589_nm": 0.011, "abbe_number": 74, "onset_of_direct_absorption_at_1_per_μm_eV": 6.23, "onset_above_band_gap_eV": 2.45, "onset_of_direct_absorption_at_10_per_μm_eV": 6.79, "direct_absorption_at_589_nm_per_μm": 0, "efficiency_of_an_ideal_solar_cell_0.5_μm_thick_by_direct_absorption_percent": 0.1}, "structure": {"cell": {"a": 6.132, "c": 15.996}, "sites": [["Cs", "3a", 0, 0, 0], ["Na", "3a", 0, 0, 0.2304], ["Na", "3a", 0, 0, 0.7426], ["Pu", "3a", 0, 0, 0.5323], ["F", "9b", 0.0041, 0.3542, 0.4816], ["F", "9b", 0.1474, 0.7829, 0.3004]], "relaxed_in": "r²SCAN", "starting_structure": "a calculated one from the Alexandria database"}, "ground_state": {"method": "r²SCAN", "program": "dft", "energy_above_hull_meV_per_atom": 66, "magnetic_order": "ferromagnetic", "kind_of_order_is_decided_in_this_method": false}, "notes_on_the_results": {"notes": ["Every transition is moved up by 2.55 eV, which makes the least direct gap 3.79 eV, as in HSE06. That is also its band gap, to within 0.02 eV.", "The transition across r²SCAN's least direct gap, at the zone-boundary point k = (0, 0.5, 1), is forbidden or nearly so: its Kane energy 2|p|²/m is under 0.01 eV. No transition at that point up to 3.0 eV higher has a mean Kane energy of 1 eV.", "Direct absorption that is under 1 per μm, but can still matter in a thick piece, begins at the least direct gap of 3.79 eV.", "Some polarisation reaches 1 per μm at 3.90 eV, but from 4.48 to 6.17 eV none does, and only at 6.33 eV do they all. By axis, it is first reached at 6.30 eV across c and 3.92 eV along c. In between, the strongest absorption falls back to 0.00 per μm, at 4.60 eV.", "Up to 11 eV, the mean ε₂, smoothed by 0.1 eV, has peaks of 0.72 at 7.0 eV and 0.39 at 8.9 eV.", "The shift exceeds the gap that it corrects, so the strength of the absorption near the edge is uncertain. Where that absorption is strong, the index is uncertain too, even at long wavelengths. In a magnet one shift for all transitions is crude, and those within an ion's own shell, which colour many such crystals, are missing. Its magnetic order, with its orbitals, has less symmetry than the given structure, and so adds to any difference between polarisations. Domains, or warmth, would average that part out. With Pu, spin–orbit coupling could lower the edge by anything from almost nothing to about 1.2 eV, and no value from this spectrum is corrected for that. If p, d or f levels of Pu form a band edge, spin–orbit coupling mixes them, which can brighten a weak or forbidden transition, though not one that parity forbids, and can shrink the spread between polarisations. r²SCAN misplaces the f levels of Pu, so the transitions from or to them are unreliable.", "A weaker band lies below the main absorption, and the onset at 1 per μm may be either's.", "The remaining notes are on the crystal's structure and ground state.", "The ground state's moments on plutonium are the spins alone, without the orbital moments that spin–orbit coupling brings. The real moments on plutonium, and their order, may be quite different, or they may vanish.", "The magnetic order is undecided, since the lowest states are too close to rank with confidence.", "A distortion to a lower symmetry strains the crystal by up to 0.5% and shifts atoms by up to 0.06 Å, which is averaged out in the structure that is given."]}, "run_times": {"this_property": ["HSE06 single point with band energies, 2 runs (10 atoms, 60 k-points, bands at 7 k-points, spin-polarised): 6.1 to 14 min each on 16 vCPUs.", "PBEsol+U single point, 2 runs (10 atoms, 3×3×3 k-mesh, spin-polarised): 27 s to 4.0 min each on 4 vCPUs (Intel Xeon).", "PBEsol+U search for the lowest filling of the orbitals (10 atoms, 3×3×3 k-mesh, spin-polarised, light settings): 4.8 min on 4 vCPUs (Intel Xeon).", "r²SCAN single point with independent-particle optics, 2 runs (10 atoms, 6×6×6 k-mesh, spin-polarised): 3.7 min (1 k-point for the optics, 27 empty bands) and 7.3 min (48 empty bands, k·p interpolation between the k-points) on 16 vCPUs (Intel Xeon).", "Together these used 9.0 vCPU-hours."]}}